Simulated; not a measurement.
{"formula": "Na2CO3", "space_group": "P6_3/mmc", "property": "lattice thermal conductivity", "of": {"temperature_K": 300}, "method": {"name": "harmonic phonons by finite displacements in r²SCAN", "program": "Our DFT code for the forces and phonopy 4.13 for the interpolation, with our own scripts for the force constants and sums", "known_error": "In our tests of r²SCAN, 11 of 136 crystals with a measured structure had an imaginary mode, and in 7 crystals whose lowest mode was at 20i to 73i cm⁻¹, VASP's lay within 9 cm⁻¹ of it."}, "notes": ["The remaining notes are on the crystal's structure and ground state.", "A real form can lie above another if it is made at high pressure or temperature. DFT can also misrank two forms, as r²SCAN puts rutile above anatase, and hcp Co above bcc.", "The gap in r²SCAN is typically 20 to 30% too narrow, by our tests."], "caution": "Some of these results are doubtful; see the notes after them.", "structure": {"cell": {"a": 5.216, "c": 6.132}, "sites": [["Na", "2a", 0, 0, 0], ["Na", "2c", "1/3", "2/3", 0.25], ["C", "2d", "1/3", "2/3", 0.75], ["O", "6h", 0.809, 0.618, 0.25]], "relaxed_in": "r²SCAN", "starting_structure": "a calculated one from the Materials Project"}, "values": {"conductivity_W_per_m_K": null}, "ground_state": {"method": "r²SCAN", "program": "our DFT code", "energy_above_hull_meV_per_atom": 27, "magnetic_order": "none"}, "notes_on_the_results": {"notes": ["No conductivity was calculated, since the Boltzmann equation needs every phonon to be real.", "There are imaginary modes at 4 of the 4 wavevectors that were calculated. The lowest calculated mode is 133i cm⁻¹ at Γ. It has 100% of its kinetic energy on O, and moves the atoms mostly perpendicular to c. O moves furthest. So the crystal would distort at 0 K, unless zero-point motion prevents it. Heat can make such a structure stable, which harmonic phonons can't show.", "The remaining notes are on the crystal's structure and ground state.", "The crystal lies 27 meV per atom above another structure of this formula, one built by analogy with a form of K₂CO₃, in space group P2_1/c."]}, "run_times": {"this_property": ["Our DFT code, r²SCAN single point, 9 runs (12 atoms, 144 k-points): 8 to 18 s each on 4 vCPUs (AMD EPYC), summing to 2.2 min.", "Our DFT code, r²SCAN single point, 16 runs (24 atoms, 72 k-points): 10 to 12 s each on 16 vCPUs (AMD EPYC), summing to 2.8 min.", "Our DFT code, r²SCAN DFPT permittivity and Born charges with their ground state (12 atoms, 100 k-points, further k-points of its own for the field's response): 10 s on 16 vCPUs (AMD EPYC).", "phonopy, phonon spectrum and thermal properties from given force constants (12 atoms): 3 s on 4 vCPUs (AMD EPYC).", "phonopy, phonon density of states from given force constants (12 atoms): 2 s on 4 vCPUs (AMD EPYC).", "Together these used 57 vCPU-minutes."]}}